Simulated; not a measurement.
{"formula": "Cu3VS4", "space_group": "P-43m", "property": "the band gap in LAK, TASK, mTASK or HLE17, semilocal stand-ins for a hybrid", "method": {"name": "a meta-GGA made for gaps, starting from the crystal as relaxed in r²SCAN", "program": "VASP 6.6.1", "settings": {"functional": "HLE17"}, "run_in": "HLE17", "in_general": "Each meta-GGA is self-consistent on the ground state's structure and magnetic order, without spin–orbit coupling. In our tests against measured gaps, mean errors for s–p semiconductors and wide-gap insulators were: TASK +0.1 and −0.5 eV, mTASK +0.4 and +0.5, LAK −0.2 and −2.4, HLE17 −0.3 and −1.7, and r²SCAN −0.6 and −2.5. All were low for oxides with empty d shells, and TASK averaged −0.7 in oxides and fluorides. VASP gives the levels, and our own scripts find the band edges. Any check in GPAW calls Libxc through a wrapper of our own for LAK and HLE17, and makes some of its PAW files afresh.", "caveats": ["HLE17's authors scaled its exchange and correlation empirically, partly to match semiconductors' measured band gaps, and this crystal may have been among those used."]}, "values": {"band_gap_in_HLE17_in_eV": 1.16, "excess_of_the_least_direct_gap_over_the_band_gap_in_HLE17_in_eV": 0.24}, "structure": {"cell": {"a": 5.377}, "sites": [["Cu", "3c", 0, 0.5, 0.5], ["V", "1b", 0.5, 0.5, 0.5], ["S", "4e", 0.2634, 0.2634, 0.2634]], "relaxed_in": "r²SCAN", "starting_structure": "a measured one from the Crystallography Open Database"}, "notes_on_the_results": {"notes": ["Band gap in HLE17, by VASP, on the structure that r²SCAN gave: 1.16 eV, indirect, from R to X. The least direct gap is 1.40 eV, at a point near k = (0.5, 0.5, 0.07). Here k is in the reciprocal axes of the conventional cell.", "Band gap in r²SCAN itself, by our DFT code in the ground state: 1.19 eV, indirect, from R to X."]}, "run_times": {"this_calculation": ["VASP, HLE17 ground state and band-edge search (8 atoms, 54 k-points): 4.6 min on 16 vCPUs (Intel Xeon)."]}}